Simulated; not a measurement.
{"formula": "Zr2Ti2C3", "space_group": "C2/m", "property": "optical response and colour of a metal", "method": {"name": "r²SCAN", "program": "dft", "known_error": "In our tests on 21 metals, its reflectance near 633 nm missed the measured one by 4 percentage points in the median, but by 19 to 28 in copper, TiN and AuAl₂, and in an earlier test by 38 in VN."}, "notes": ["The spectrum is that of independent particles, without local fields or spin–orbit coupling. The free electrons' damping isn't calculated, but taken as 0.1 eV. The transitions between bands are smeared by 0.1 eV, and their lifetimes, which would smooth peaks and dips, are left out.", "A reflectance is a flat surface's at normal incidence, and the colour is that of its mirror reflection in daylight. They and ε are means over polarisations. The film is free-standing and has that mean ε, and the sunlight is AM1.5G. The sphere is far smaller than the wavelength, and a value for a range is a mean over photon energy.", "The lowest plasmon is taken as the first energy at which ε₁ rises through zero with an ε₂ under 2, or under 5 if that zero is sharp. The strongest peak of energy loss can lie far higher. Over 8 eV ε₁ often grazes zero, so the plasmon can be many eV wide, and another zero could have counted. Its energy hasn't been tested against measurement."], "structure": {"cell": {"a": 10.86, "b": 3.256, "c": 5.478, "beta": 104.39}, "sites": [["Zr", "4i", 0.3814, 0, 0.1364], ["Ti", "4i", 0.1438, 0, 0.3528], ["C", "2a", 0, 0, 0], ["C", "4i", 0.2504, 0, 0.7373]], "relaxed_in": "r²SCAN", "starting_structure": "a calculated one from the Alexandria database"}, "values": {"unscreened_plasma_energy_of_free_electrons_eV": 3.44, "least_unscreened_plasma_energy_over_polarisations_eV": 2.21, "polarisation_of_plasmon_and_onset": "in the direction in which the crystal conducts best", "lowest_plasmon_eV": 17.22, "interband_onset_eV": null, "reflectance_percent": {"450 nm": 41, "550 nm": 44, "633 nm": 42, "650 nm": 42}, "permittivity_at_633_nm": {"ε1": 7.4, "ε2": 14}, "interband_ε2": {"0.5 eV": 28, "0.75 eV": 17, "1 eV": 19, "1.25 eV": 19, "1.5 eV": 16, "2 eV": 14, "3 eV": 12, "5 eV": 9.6}, "colour_CIELAB": {"L*": 72, "a*": -2, "b*": 3, "C*": 4}, "sunlight_absorbed_by_an_opaque_piece_percent": 53, "daylight_through_a_10_nm_film_percent": 30, "width_of_hyperbolic_range_eV": 0.0, "absorption_of_a_small_sphere_in_water_um2_per_um3": {"400 to 700 nm": 14, "700 to 1350 nm": 6.6}, "mean_interband_ε2_from_800_to_2500_nm": 19}, "ground_state": {"method": "r²SCAN", "program": "dft", "energy_above_hull_meV_per_atom": 15, "magnetic_order": "none"}, "notes_on_the_results": {"notes": ["The free electrons' plasma energy is 3.44 eV (4.4 along a, 3.4 along b and 2.2 perpendicular to the ab plane). The plasmon is given for light polarised in the direction in which the crystal conducts best. That polarisation's ε₁ first rises through zero at 1.35 eV, but with an ε₂ of 15 that is too damped to count as a plasmon. The lowest zero that is sharp, or has little loss, is the plasmon at 17.22 eV.", "For light polarised in the direction in which the crystal conducts best, the ε₂ of the transitions between bands is already over 1 at 0.3 eV, the lowest energy that is looked at, so no onset is given. A clear window, in which it stays under 1 just above the plasmon, is looked for only where the plasmon lies under 5 eV.", "At 633 nm, depending on the polarisation, the reflectance runs from 40 to 45%, a contrast of 5 points.", "The absorption of a small sphere of it in water has no strong, clear peak between 0.5 and 5 eV, but rises to 46 μm² per μm³ by 5 eV. The sphere's plasmon needs ε₁ near −3.5 and a small ε₂.", "From 6.12 eV to 7.19 eV, ε₁ is negative for one polarisation and positive for another, and that is the widest of several such stretches. But to count as hyperbolic it has to be larger in size than ε₂ in both, and no such range is 0.05 eV wide. Within that stretch it comes nearest at 6.92 eV, where ε is −1.6 + 6.6i along b and 0.73 + 6.7i at 34° from a."]}, "run_times": {"this_property": ["r²SCAN single point with independent-particle optics (7 atoms, 640 k-points, 50 empty bands): 11 min on 4 vCPUs (AMD EPYC)."]}}